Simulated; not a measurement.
{"formula": "Mg3Ga2S6", "space_group": "R3", "property": "band gap under pressure", "method": {"name": "r²SCAN, from cells of slightly less and more volume with the shape and atoms relaxed, at 0 K", "program": "dft", "known_error": "In our tests of r²SCAN on nine mostly stiff crystals without moments, the gap's dE/d ln V was on average 1.0 eV from the measured one and its dE/dP 7 meV per GPa, though a soft crystal's error per GPa can be many times that."}, "notes": ["The remaining notes are on the crystal's structure and ground state.", "The gap in r²SCAN is typically 20 to 30% too narrow, by our tests."], "values": {"gap_slope_with_pressure_meV_per_GPa": 67.3, "gap_slope_with_log_volume_eV": -2.83, "least_direct_gap_slope_with_log_volume_eV": -2.85, "hydrostatic_bulk_modulus_GPa": 42.1}, "structure": {"cell": {"a": 6.847, "c": 18.776}, "sites": [["Mg", "9b", 0.0048, 0.3163, 0], ["Ga", "3a", 0, 0, 0.1697], ["Ga", "3a", 0, 0, 0.5062], ["S", "3a", 0, 0, 0.2916], ["S", "3a", 0, 0, 0.6289], ["S", "3a", 0, 0, 0.9505], ["S", "9b", 0.0366, 0.3352, 0.1314]], "relaxed_in": "r²SCAN", "starting_structure": "a calculated one, made by putting other elements into a structure from the Materials Project or the Crystallography Open Database and relaxing it with the learned potential PET-OMat"}, "ground_state": {"method": "r²SCAN", "program": "dft", "energy_above_hull_meV_per_atom": 54, "band_gap_eV": 2.57, "magnetic_order": "none"}, "notes_on_the_results": {"notes": ["With 2% less and more volume (steps of 0.02 in ln V), and the shape and atoms relaxed, the pressure changes by +0.87 and −0.81 GPa, which is a bulk modulus of 42.1 GPa. Each 1% of volume changes a by 0.37% and c by 0.26%.", "The r²SCAN gap changes by +54 meV when squeezed and by −59 meV when stretched, so dE/d ln V is −2.83 eV and dE/dP is 67.3 meV per GPa.", "The gap stays direct, so the least direct gap has nearly the same slope."]}, "run_times": {"this_property": ["r²SCAN relaxation in a fixed cell, 5 runs (11 atoms, 196 k-points): from 12 s (2 steps) to 18 s (5 steps) on 16 vCPUs (AMD EPYC), summing to 75 s.", "r²SCAN single point with band energies, 3 runs (11 atoms, 50 k-points): from 15 s (bands at 39 k-points) to 15 s (bands at 36 k-points) on 4 vCPUs (AMD EPYC), summing to 45 s.", "Together these used 23 vCPU-minutes."]}}